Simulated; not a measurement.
{"material": "amorphous Sb₃₅Te₆₅", "nominal_atomic_percent": {"Sb": 35.0, "Te": 65.0}, "how_its_cells_were_made": "A learned potential (a NEP) cooled 6 melts of about 99 atoms (starting temperature 1200 K) at 2.1 to 6.3 K/ps, under 0.3 GPa, and another, PET-MAD, annealed them. VASP, in r²SCAN+rVV10 without spin, then relaxed each glass's atoms and volume at 0 K. The melts were cooled under a load, which was chosen to bring six trial glasses near their measured densities. So fast a quench leaves more disorder than a real glass has, and the composition may really crystallise or unmix.", "cell": "Number 5 of 6. One cell's values scatter about the glass's.", "atoms_in_the_cell": {"Sb": 36, "Te": 66}, "structure": {"method": "A learned potential's quench, last relaxed in r²SCAN+rVV10 by our DFT code.", "cubic_cell_side_angstrom": 15.312, "positions_angstrom": {"Sb": [[15.27, 5.38, 9.75], [1.93, 6.5, 14.23], [9.8, 13.15, 9.86], [10.52, 4.64, 9.46], [9.68, 13.45, 3.88], [12.96, 6.03, 0.44], [14.75, 8.54, 11.77], [3.44, 0.04, 2.8], [13.35, 12.28, 0.79], [9.62, 4.41, 4.34], [3.62, 10.37, 5.05], [10.52, 7.54, 12.35], [12.32, 8.29, 2.22], [3.29, 12.97, 12.21], [3.26, 6.33, 7.2], [4.37, 1.74, 14.32], [13.08, 12.04, 12.13], [6.71, 14.77, 8.17], [7.53, 10.74, 6.84], [0.76, 1.22, 11.98], [0.67, 9.34, 7.48], [13.71, 4.9, 4.33], [4.62, 9.18, 12.35], [8.33, 2.21, 13.02], [15.12, 1.07, 0.86], [6.1, 3.52, 6.72], [14.13, 11.67, 4.56], [7.34, 0.54, 1.5], [15.18, 10.32, 2.18], [2.07, 4.34, 1.98], [0.72, 1.84, 8.0], [6.45, 7.06, 4.56], [11.87, 0.3, 6.98], [13.27, 12.16, 8.17], [4.22, 10.15, 0.82], [11.14, 0.6, 0.34]], "Te": [[4.0, 7.82, 2.5], [7.66, 5.43, 2.54], [6.61, 12.35, 9.7], [6.76, 11.51, 3.04], [2.0, 3.18, 10.35], [13.24, 3.05, 9.32], [6.64, 1.38, 10.28], [3.94, 14.35, 7.64], [3.31, 1.5, 6.47], [2.35, 11.69, 2.54], [0.77, 4.92, 6.93], [8.52, 1.57, 4.58], [3.91, 11.58, 9.77], [0.74, 2.19, 3.31], [6.81, 0.01, 14.03], [12.79, 9.55, 13.69], [9.89, 9.18, 7.67], [11.12, 0.65, 3.96], [14.77, 13.48, 13.88], [10.81, 0.21, 12.81], [10.68, 12.98, 6.74], [13.18, 7.63, 9.57], [8.17, 5.59, 6.56], [13.5, 2.41, 12.11], [0.23, 6.56, 1.81], [9.46, 13.74, 0.95], [14.49, 14.88, 6.33], [10.76, 4.42, 12.24], [1.65, 8.14, 5.08], [11.63, 6.88, 4.57], [9.18, 2.22, 8.82], [8.6, 9.82, 12.63], [5.89, 4.0, 13.4], [9.28, 2.79, 0.39], [11.52, 11.31, 3.3], [8.37, 9.33, 4.43], [15.2, 11.29, 10.3], [2.13, 7.59, 10.02], [13.93, 14.42, 2.62], [6.39, 8.14, 14.43], [5.32, 9.01, 7.35], [9.77, 12.9, 12.75], [4.94, 2.34, 2.01], [12.32, 3.8, 2.07], [11.15, 10.56, 9.76], [5.56, 11.8, 13.38], [1.72, 3.43, 14.65], [5.04, 4.79, 8.94], [14.78, 5.84, 12.83], [8.3, 6.14, 11.11], [4.02, 0.32, 11.5], [2.14, 9.57, 14.21], [5.37, 13.63, 1.48], [9.83, 8.91, 1.04], [13.38, 9.59, 6.45], [4.87, 6.08, 0.3], [12.36, 14.45, 9.91], [9.76, 6.55, 14.93], [1.61, 11.84, 6.49], [2.12, 14.81, 0.32], [0.41, 14.87, 9.72], [12.25, 3.48, 6.29], [4.24, 4.78, 4.93], [3.67, 6.18, 11.89], [5.47, 12.92, 5.37], [7.08, 8.8, 10.5]]}}, "density": {"method": "The volume that VASP's r²SCAN+rVV10 gave after the learned potential's quench.", "known_error": "It was about 4% under the measured density in 32 chalcogenide glasses and films.", "g_per_cm3": 5.92}, "thermal_conductivity": {"method": "Calculated by the harmonic theory of Allen and Feldman, in r²SCAN+rVV10 without spin, by our plane-wave PAW DFT code. That relaxed the cell's atoms again at its volume, to 0.003 eV/Å, and found its force constants by perturbation theory, at 300 eV and Γ. They were interpolated to 4×4×4 wavevectors, with the long-ranged forces of the Born charges. A mode's diffusivity sums its couplings to the others by the heat flux, and we gave that sum's delta function a Gaussian's standard deviation of 0.26 meV, which is four spacings of the lower half of the modes. The modes have Bose–Einstein statistics, and the structure is frozen at every temperature. Anharmonicity, the long free paths of sound waves, any electrons' heat and a film's interfaces are left out.", "known_error": "It usually reads low, and it failed its check on changes. For about 35 chalcogenide glasses and films at room temperature, it gave a median of about 0.75 of the measured value, and 0.6 to 1.15 for eight in ten. Most bulk selenides read about 0.7, as did Ge₂Sb₂Te₅, the best-measured film, while one laboratory's films and two Te-rich glasses mostly read high. It followed the changes among bulk Ge–Ga–Se glasses, but among like tellurides it did worse than assuming none. Other temperatures are unchecked, and many such glasses soften or crystallise below 600 K.", "cautions": ["Some of these results are doubtful; see the notes after them."], "at_300_k_w_per_m_k": 0.178, "along_x_y_and_z_at_300_k_w_per_m_k": [0.184, 0.178, 0.172], "by_temperature_w_per_m_k": {"100 K": 0.165, "150 K": 0.173, "200 K": 0.176, "250 K": 0.177, "300 K": 0.178, "400 K": 0.179, "500 K": 0.179, "600 K": 0.179}, "notes_on_the_results": {"cautions": ["In this cell, some interpolated modes away from Γ are imaginary, and are left out.", "In this cell, halving or doubling the Gaussian changes the value at 300 K by 13%.", "In this cell, halving or doubling the Gaussian changes the value at 100 K by 14%."]}}, "dielectric_response": {"method": "Perturbation theory in r²SCAN+rVV10 by our DFT code, on one shifted k-point, with the ions' part from the harmonic modes at Γ. One soft mode can dominate that part in a cell.", "known_error": "These weren't checked against measurements, and defect levels in a quenched cell's gap can inflate them. In 99 chalcogenide cells the electronic constant was a median 6% above that of a method in VASP, and the static one 9%. In this cell, the program warned that the k-points may be too few for this response.", "electronic_dielectric_constant": 24.3, "static_dielectric_constant": 68.7, "mean_born_charges_e": {"Sb": 3.68, "Te": -2.01}}, "notes_on_the_results": {"remarks": ["6 of the 6 melts showed Bragg peaks at first, and ended amorphous only when cooled again, faster."]}, "run_times": ["r²SCAN+rVV10 relaxation, perturbation theory with a field and Allen–Feldman sums in our DFT code (102 atoms): 3,724 s on 16 vCPUs (AMD EPYC)."]}